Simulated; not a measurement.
{"formula": "Na3AsS3", "space_group": "P2_13", "property": "point defect", "of": {"defect": "Mg on Na's site", "site": ["Na", "4a", 0.8183, 0.8183, 0.8183]}, "method": {"name": "r²SCAN supercell at one k-point, searched from several starting structures in PBEsol, corrected for its size, and set against HSE06's band edges", "program": "VASP 6.6.1, with our DFT code for the band edges and the permittivity, and pydefect 0.10.1 for the correction"}, "notes": ["Charges from +1 to −3 were calculated, in a supercell of 56 atoms whose images lie 12.1 Å apart. There, at one mean-value k-point, away from Γ, VASP relaxed 22 defect structures with PBEsol, and then, with r²SCAN, the best at each charge that the defect held. A relaxation stops, often at its first step in the second functional, once it is predicted to gain under 4 meV more in the first or 8 meV in the second, and that gain is counted. One that runs out of steps may have up to 50 meV left. The size correction (after Kumagai and Oba) uses a static permittivity of 9.9. Of three sites it is on the one that is lowest at a charge of +1, by 0.09 and 0.68 eV in PBEsol. Its other charges were started only there, and on another site its levels may differ.", "The remaining notes are on the crystal's structure and ground state.", "The gap in r²SCAN is typically 20 to 30% too narrow, by our tests."], "caution": "Some of these results are doubtful; see the notes after them.", "structure": {"cell": {"a": 8.533}, "sites": [["Na", "4a", 0.0814, 0.0814, 0.0814], ["Na", "4a", 0.3115, 0.3115, 0.3115], ["Na", "4a", 0.8183, 0.8183, 0.8183], ["As", "4a", 0.5278, 0.5278, 0.5278], ["S", "12b", 0.0016, 0.2245, 0.3948]], "relaxed_in": "r²SCAN", "starting_structure": "a measured one from the Crystallography Open Database"}, "values": {"host_band_gap_eV": 3.43, "stable_charges": [1, -1], "further_charges_may_be_stable": true, "transition_levels": [{"charges": "+1/-1", "above_valence_band_eV": 2.35, "below_conduction_band_eV": 1.08}], "formation_energy_with_fermi_level_at_valence_band_top_eV": {"+1": -0.76, "0": 1.74, "-1": 3.95}, "formation_energy_with_fermi_level_in_mid_gap_eV": 0.96, "growth_for_these_energies": {"favours_the_defect": "most", "chemical_potentials_from_elements_at_0_K_eV": {"Mg": -2.52, "Na": -1.54}, "in_equilibrium_with": ["elemental As", "solid MgS from the Materials Project"]}, "capture_of_a_carrier": {"charge_before": -1, "captures": "hole", "zero_phonon_line_eV": 2.21, "relaxation_energy_eV": 0.69, "mean_phonon_energy_meV": 25, "huang_rhys_factor": 27.8, "classical_barrier_to_nonradiative_capture_eV": 0.83, "emission_peak_if_radiative_eV": 1.52, "emission_width_at_300_K_eV": 0.46}}, "ground_state": {"method": "r²SCAN", "program": "our DFT code", "energy_above_hull_meV_per_atom": 0, "magnetic_order": "none"}, "notes_on_the_results": {"notes": ["Aligned by the mean electrostatic potential, HSE06's valence-band top lies 0.34 eV below r²SCAN's, and its conduction-band bottom 0.21 eV above r²SCAN's, whose gap is 2.88 eV with the supercell's settings. Unless it is said below, a deep level stays put while those edges move, so its depth changes by that edge's shift.", "The level (+1/−1) takes more than one electron at once (negative U), and there the charge 0 lies 0.15 eV higher.", "At a charge of +1, it has 6 S at 2.63 to 2.78 Å and 3 Na at 3.37 to 3.40 Å, where Na had 6 S at 2.83 to 3.00 Å and 3 Na at 3.35 Å. At a charge of −1, it has 4 S at 2.43 to 2.63 Å and 2 Na at 3.16 to 3.28 Å, where Na had 6 S at 2.83 to 3.00 Å and 3 Na at 3.35 Å (of which 1 Na is now 3.66 Å away and 2 S are now 3.30 to 3.42 Å away), and lies 0.3 Å off the site, and one Na atom has moved 1.2 Å towards the defect's site. At a charge of −3, it has 5 S at 2.56 to 2.78 Å and 3 Na at 3.18 to 3.41 Å, where Na had 6 S at 2.83 to 3.00 Å and 3 Na at 3.35 Å (of which 1 S is now 3.24 Å away), and one Na atom has moved 1.2 Å towards the defect's site.", "At a charge of −1 the defect can capture a hole from the valence-band top, which frees 2.21 eV. The atoms then move, by 7.5 amu^½ Å in mass-weighted distance, and give 0.69 eV to phonons, so the emission peaks at 1.52 eV. Of that relaxation, 0.20 eV is the correction for the cell's size, mostly for the ions' polarisation beyond it. The motion and its forces are only those within the cell. By the forces that set off that motion, the phonons' mean energy is 25 meV, and so the Huang–Rhys factor is 28. That makes the band 0.31 eV wide at half its height in the cold, and 0.46 eV at 300 K. The two states' parabolas cross 0.83 eV up, which is the classical barrier to capture without light. Any error in HSE06's gap passes into these energies. This capture is at the level (0/−1), 2.21 eV above the valence-band top and 1.23 eV below the conduction-band bottom. That isn't among the levels above, since the state at a charge of 0 misses being stable by 0.15 eV where it comes nearest. In that state, with one unpaired electron and 59% of the atoms' spin on one As, it has 6 S at 2.51 to 2.97 Å and 3 Na at 3.21 to 3.49 Å, where Na had 6 S at 2.83 to 3.00 Å and 3 Na at 3.35 Å. Stiff modes rule the phonons' mean energy, so the Huang–Rhys factor is a lower bound. The hole is taken from its band's edge, though by this method it first traps itself in this crystal, by 0.67 eV, which would lower the zero-phonon line by as much. In our tests in GaN, this method's emission peaks were 0.15 to 0.9 eV too low.", "At a charge of −3, but for the move of the conduction-band bottom to HSE06's, electrons are bound hardly more deeply than in the perfect crystal, if at all, and may lie on the host. So that charge isn't counted. Whether a charge more negative than −1 is stable isn't known, since that turns on an energy that this method can't give.", "These numbers aren't settled, and are only for information. With the Fermi level at the valence-band top, the formation energy came out at 7.20 eV at a charge of −2 and 10.33 eV at −3. Counted from the valence-band top, the runs put the level (−1/−3) at 3.19 eV.", "With the Fermi level less than 0.76 eV above the valence-band top its energy is below zero, so it would form until it had pushed the Fermi level back.", "This Mg has its usual valence at a charge of +1, so at −1 and −3 the last electrons may be trapped on the host's atoms beside it, or lie in its own 3s shell. Only the nearest neighbours are listed, so longer bonds may be left out. HSE06 often makes so wide a gap too narrow, by a few tenths of an eV or, in the widest, by over 2 eV, so levels may lie further from one edge or both than is given, and one just inside the true gap may be missed. The edges' error also passes into the formation energies of charged states, and of those with a shallow or localised carrier.", "The remaining notes are on the crystal's structure and ground state.", "Learned potentials relaxed some other structures of this formula and put them higher, and DFT didn't calculate them, so one may still be lower."], "on_the_method": {"known_error": "Twenty donors' levels were 0.15 eV from measured ones on average, but the seven deeper than 0.1 eV were 0.4 off and the worst 1.4; formation energies were 0.5 eV off for Schottky and Frenkel pairs, nearly all in halides, and a like calculation of neutral oxygen vacancies was 0.8 eV off."}}, "run_times": {"this_property": ["Our DFT code, r²SCAN single point (28 atoms, 3×3×3 k-mesh): 9 s on 4 vCPUs (Intel Xeon 6975P-C).", "Our DFT code, HSE06 single point with band energies (28 atoms, 3×3×3 k-mesh, bands at 2 k-points): 3.1 min on 16 vCPUs (Intel Xeon).", "Our DFT code, r²SCAN single point with band energies (28 atoms, 32 k-points, bands at 4 k-points): 14 s on 4 vCPUs (AMD EPYC).", "Our DFT code, r²SCAN DFPT Γ-point phonons, permittivity and Born charges with their ground state (28 atoms, 32 k-points, further k-points of its own for the field's response): 88 s on 16 vCPUs (AMD EPYC).", "pydefect, finite-size charge corrections, 24 runs: 2 to 4 s each on 4 vCPUs, summing to 75 s.", "Its runs, timed or not, include those on the perfect crystal, and any on an element, but not those behind its hull of competing phases."]}}